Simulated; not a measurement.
{"formula": "Ba3ZnW2O9", "space_group": "C2", "property": "refractive index and optical absorption", "method": {"name": "r²SCAN+U by independent particles, moved to HSE06's gap, without excitons, local fields, phonons or spin–orbit coupling", "program": "dft", "known_error": "We have no test on magnets, and in our tests on 54 other crystals with direct gaps over 1.2 eV, it missed the refractive index measured below the gap by 3% on average."}, "notes": ["In a magnet one shift for all transitions is crude, and those within an ion's own shell, which colour many such crystals, are missing. If p, d or f levels of W form a band edge, spin–orbit coupling mixes them, which can brighten a weak or forbidden transition, though not one that parity forbids.", "Spin–orbit coupling, which is left out, may change the gap and this spectrum.", "The onsets share the error of HSE06's gap. In our one test on a magnet of a 4d or 5d metal HSE06's gap was about 2 eV wider than the measured one, and in 44 magnetic insulators of 3d metals it missed by 0.7 eV on average.", "The remaining notes are on the crystal's structure and ground state.", "The gap in r²SCAN+U may be too narrow, but a U on Mo or W can also open a gap in a crystal that is really a metal.", "The magnetic orders were compared without spin–orbit coupling, which is strong on W, and can change which is lowest.", "r²SCAN+U can choose the wrong magnetic order, or give one to a crystal that really has none.", "A U can give moments to a compound with one d electron that really has none, as it does the metal SrVO₃, and VO₂, whose ions really pair.", "With a U, an order of the d orbitals can distort a crystal far more than it really does."], "caution": "Some of these results are doubtful; see the notes after them.", "structure": {"cell": {"a": 10.057, "b": 5.728, "c": 7.068, "beta": 90.81}, "sites": [["Ba", "2a", 0, 0, 0], ["Ba", "4c", 0.1667, 0.5058, 0.3411], ["Zn", "2b", 0, 0.9978, 0.5], ["W", "4c", 0.166, 0.5041, 0.8288], ["O", "2a", 0, 0.503, 0], ["O", "4c", 0.0869, 0.7494, 0.676], ["O", "4c", 0.0879, 0.2665, 0.6823], ["O", "4c", 0.1724, 0.0101, 0.3259], ["O", "4c", 0.2471, 0.7336, 0.0018]], "relaxed_in": "r²SCAN+U (U = 3 eV on W)", "starting_structure": "a calculated one from the Alexandria database"}, "values": {"refractive_index_at_long_wavelengths": 2.38, "electronic_permittivity": 5.66, "refractive_index_at_589_nm": 1.98, "refractive_index_at_589_nm_by_polarisation": {"along b": 1.67, "at 39° from c": 1.73, "at 38° from a": 2.43}, "birefringence_at_long_wavelengths": 0.026, "birefringence_at_589_nm": 0.758, "abbe_number": null, "onset_of_direct_absorption_at_1_per_μm_eV": 1.61, "onset_above_band_gap_eV": 0.72, "onset_of_direct_absorption_at_10_per_μm_eV": 1.71, "direct_absorption_at_589_nm_per_μm": 0.34, "efficiency_of_an_ideal_solar_cell_0.5_μm_thick_by_direct_absorption_percent": 12.7}, "ground_state": {"method": "r²SCAN+U", "program": "dft", "energy_above_hull_meV_per_atom": 46, "magnetic_order": "antiferromagnetic"}, "notes_on_the_results": {"notes": ["Every transition is moved down by 0.09 eV, which makes the least direct gap 0.91 eV, as in HSE06. The band gap in HSE06 is 0.88 eV, and without phonons nothing is absorbed between the two.", "The transition across r²SCAN+U's least direct gap is forbidden or nearly so: its Kane energy 2|p|²/m is under 0.01 eV. No transition at that point up to 3.0 eV higher has a mean Kane energy of 1 eV.", "Direct absorption that is under 1 per μm, but can still matter in a thick piece, begins at the least direct gap of 0.91 eV.", "The polarisations' onsets lie close together: their spread, from where one reaches 1 per μm to where all do, is 0.07 eV.", "Up to 8 eV, the mean ε₂, smoothed by 0.1 eV, has peaks of 5.5 at 1.8 eV, 1.8 at 2.4 eV, 0.33 at 3.1 eV and 5.1 at 5.4 eV.", "Light of 589 nm lies above the direct gap, so the index there is the real part of a complex one, which we haven't tested and which can change fast with the wavelength. The mean index rises by 0.0098 from 656 to 486 nm, for an Abbe number of 101.3, which doesn't count, since the crystal absorbs at or near those wavelengths.", "Sunlight (AM1.5G) offers 52.1 mA/cm² above the band gap of 0.88 eV, of which a film 500 nm thick on a mirror, with no reflection at its front, absorbs 23.8. With only the radiative loss of a perfect absorber with that gap, a film's efficiency would be 12.7%.", "HSE06 can hold up moments and open a false gap in a compound of a 4d or 5d metal that is really a metal, as many ruthenates and molybdates are.", "The remaining notes are on the crystal's structure and ground state.", "The crystal's relaxation began in space group P-3m1 with 15 atoms in the primitive cell, and didn't keep that symmetry.", "The lowest calculated mixture of competing phases rests on the fitted energy of W, with which that metal's compounds are usually off by 0.1 eV for each of its atoms, and seldom by over 0.3. Alloys and other metal-rich compounds of W are left out in r²SCAN+U, and one of them might lower the mixture."]}, "run_times": {"this_property": ["HSE06 single point with band energies, 2 runs (30 atoms, 18 k-points, bands at 7 k-points, spin-polarised): 77 to 78 s each on 16 vCPUs (AMD EPYC).", "PBEsol+U single point, 2 runs (30 atoms, 8 k-points, spin-polarised): 13 to 15 s each on 4 vCPUs (AMD EPYC).", "PBEsol+U search for the lowest filling of the orbitals (30 atoms, 8 k-points, spin-polarised, light settings): 2.4 min on 4 vCPUs (AMD EPYC).", "r²SCAN+U single point with independent-particle optics (30 atoms, 120 k-points, 262 bands, k·p interpolation between the k-points, spin-polarised): 4.4 min on 16 vCPUs (AMD EPYC).", "r²SCAN+U single point with independent-particle optics (30 atoms, 120 k-points, 1 k-point for the optics, 89 empty bands, spin-polarised): 3.5 min on 16 vCPUs (AMD EPYC).", "Together these used 3.0 vCPU-hours."]}}